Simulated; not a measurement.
{"film": "amorphous Ga–Zn oxide (Ga:Zn = 1:5)", "defect": "an added H₂ molecule", "series": "H₂ molecules in amorphous Ga–Zn oxide (Ga:Zn = 1:5), from site to site", "method": "Plane-wave PAW DFT in our DFT code, at the one k-point (¼, ¼, ¼) and at the film's own fixed lattice. r²SCAN found the structures, with the middle of a smooth cutoff at 330 eV in the searches and then at 540 eV. HSE06, DD-PBE0 and HISS are single points at those structures, at 510 eV. DD-PBE0 has 1/ε∞ = 0.288 of exact exchange, by the film's calculated ε∞, and HISS is a double range-separated hybrid. An even number of electrons was relaxed without spin, and then tested for a lower magnetic state in r²SCAN, but in the hybrids only at saddles with a narrow gap. \"HSE06, relaxed\" is no single point, but has each structure converged again in HSE06. At each charge DFT relaxed starting structures about the site, and for a full shell that stayed there a learned potential proposed more. The lowest form at the site was taken, which needn't be the lowest in the cell. Where hops were searched, it then settled, step by step, into any lower minimum that it reaches with its electrons kept, either over less than 0.2 eV or, if that minimum is no hop away, by a way no higher than its lowest hop. Values are for the settled form unless they say otherwise. Only intact H₂ was searched, and a split pair may lie lower. Its turning is treated as a harmonic vibration, which is crude in a wide void. A formation energy has the Fermi level at the conduction edge, counts O from ½O₂ and H from ½H₂ at rest, and has Kumagai and Oba's correction for a charge's images. A level (q/q′) is the Fermi level at which those charges tie. Levels are counted from the same method's conduction edge in the perfect cell, with its atoms at rest, so a negative one is in the gap and a positive one in the band. That edge is at Γ, from a 2×2×2 mesh. Electrons that spread over more than a quarter of the atoms are the band's, and give no value. Atoms' shares and charges, lengths and harmonic wavenumbers are r²SCAN's. A free energy adds the ideal gas and three modes for each atom that comes or goes, and no other change in the film's vibrations or edges. To see whether the glass itself had relaxed, each full shell's form was undone, with any missing O put back in the best of up to 25 holes. A form one hop away wasn't, and may include such a gain. It's the end of one of the lowest few hops, and others may end lower. In, Ga and Zn count as bonded to O within 2.65, 2.35 and 2.5 Å, and to H within 2.45, 2.2 and 2.25. A bond to O is broken or made if it passes that by 0.15 Å on both sides. Coordinates are in Å from the O, the vacant site, the H or the middle of two H.", "film's_making": "The film is modelled by 7 cubic, periodic and stoichiometric cells of 150 atoms, with no surface and no hydrogen of their own. A learned potential cooled each from a melt, at 30 K/ps from 1,900 to 700 K, at no pressure. Most compositions were cooled more slowly, but those like this one then tend to crystallise. 1 more of this film's cells was dropped for beginning to crystallise. r²SCAN relaxed the cells to zero pressure, though a cube keeps a shear stress of about 1 GPa, and aged them: it put a vacancy (neutral, and +2) or a proton at each O, or a hydride beside each metal atom, relaxed, undid that and relaxed again, and kept any form that was over 0.04 eV lower with no O–O or metal–metal bond. A wider search can still find lower ones. A sputtered or ALD film isn't made so, and its structure may differ.", "known_errors": "At 34 sites r²SCAN's search was repeated with twice the effort and another seed. Of their 60 forms, 49 kept their energy within 0.05 eV. Seven came out lower, by up to 0.4 eV (about 30% of r²SCAN's gap), and four higher, by up to 0.75. Forms in five compositions were relaxed again in cells eight times as large, in r²SCAN at the lower cutoff and with no new search. Some bare vacancies then gave their electrons to the band, and fell by 0.4 to 1.5 eV (30% of r²SCAN's gap or more), so the small cell can hold forms that a film wouldn't. They were all three neutral ones whose filled level lay within 0.3 eV of the conduction edge, three of 13 from there to 0.7, and seven of nine at +1 within 0.6, but none of 13 deeper forms. With electrons kept at the defect, 39 levels moved by 0.05 eV (root mean square; 4% of that gap), and 81 formation energies by 0.06, but 20 others, in which more than five atoms move over 0.5 Å, by 0.18 (15%). At the same structures, 16 r²SCAN levels differed in VASP by 0.04 eV, and 40 formation energies by 0.07 (root mean squares; 3 and 5% of the gap). From each method's conduction edge, 29 levels lay on average 0.57 eV higher in r²SCAN than in the RPA with G₀W₀'s edge, and 0.40 higher in HSE06 (19 and 14% of G₀W₀'s gap). DD-PBE0's and HISS's differed from the RPA's by 2 and 5% of it (root mean squares), though their gaps are 17% wider.", "lab_check": "We found no measured energy of H₂ in such a film, so that is unchecked. In crystalline ZnO, r²SCAN's harmonic H–H stretch was 1.4% under the one that measured lines imply.", "cell": {"atoms": "Ga12 Zn60 O78", "side_Å": 12.34, "film's_density_g/cm³": 5.27}, "site": "cell 5, site 83, an O that was chosen beside its cell's widest void", "cell's_gap_eV": {"r²SCAN": 1.3, "HSE06": 2.52, "DD-PBE0": 3.59, "HISS": 3.4, "HSE06, relaxed": 2.54}, "charges": [{"charge": "0", "starting_structures": "33, of which 4 went to another place or bonding", "hydrogen_is": "H₂", "hydrogen": [{"nearest_O_Å": 2.097, "other_H_Å": 0.756, "Bader_charge_e": 0.08}, {"nearest_O_Å": 2.722, "its_metals": "Zn at 2.23 Å (4 O)", "other_H_Å": 0.756, "Bader_charge_e": -0.1}], "from_the_chosen_site_Å": 2.32, "film's_change": {"furthest_move": "Zn by 0.50 Å", "bonds_broken": "1 Zn–O"}, "atoms_within_3.5_Å_xyz": "H 0.19 -0.32 -0.02; H -0.19 0.32 0.02; Zn -2.12 -0.69 0.50; O 1.61 -1.65 -0.81; Zn -0.55 1.79 1.85; O 0.13 0.25 -2.69; O 1.43 2.12 1.26; O -1.25 -1.88 1.79; Zn 1.89 -0.30 -2.16; Zn 0.31 2.19 -1.86; O -2.54 -0.35 -1.45; O -2.31 0.96 1.62; O -1.48 2.41 -1.27; Zn -1.19 -1.24 -2.75; Ga 2.32 -2.19 0.80; O 2.16 1.94 -1.55; Zn 1.99 0.73 2.53; O 0.08 0.62 3.31", "H's_wavenumbers_cm⁻¹": [4135, 576, 548, 456, 371, 259], "formation_energy_eV": {"r²SCAN": 0.11, "HSE06": 0.23, "DD-PBE0": 0.2, "HISS": 0.14, "HSE06, relaxed": 0.23}, "a_lower_form_one_hop_away": {"hop": "from H₂ to one H on metal and a hydroxyl", "barrier_in_r²SCAN_eV": 0.43, "formation_energy_eV": {"r²SCAN": -0.12, "HSE06": -0.07, "DD-PBE0": -0.1, "HISS": -0.12, "HSE06, relaxed": -0.07}}, "to_add_for_a_free_energy_eV": {"for its H, against 0.05 bar of H₂": {"100 °C": 0.59, "250 °C": 0.8, "400 °C": 1.01}}}], "note_on_the_runs": "A run of rough relaxations has up to four, with the time of all and the steps of the longest.", "run_times": ["rough r²SCAN relaxations of a search, in our DFT code, 11 runs (150 to 152 atoms): 62 to 1,111 s each on 4 vCPUs (AMD EPYC, Intel Xeon).", "relaxations with a learned potential, and not DFT (152 atoms): 4 s on one shared H100.", "r²SCAN relaxation and single point, in our DFT code, 2 runs (150 to 152 atoms): 203 to 474 s each on 8 vCPUs (Intel Xeon).", "single points in HSE06, DD-PBE0, HISS, with the search for lower states, in our DFT code (152 atoms): 61 s on one H100.", "HSE06 relaxation and single point, in our DFT code (152 atoms): 24 s on one H100.", "r²SCAN force constants by finite differences, in our DFT code (152 atoms): 351 s on 8 vCPUs (Intel Xeon).", "the molecule H₂ in each method, in our DFT code (2 atoms): 46 s on one H200.", "single points in HSE06, DD-PBE0, HISS, with the search for lower states, in our DFT code (150 atoms): 496 s on 16 vCPUs (AMD EPYC).", "HSE06 relaxation and single point, in our DFT code (150 atoms): 290 s on 16 vCPUs (AMD EPYC).", "single points in r²SCAN, HSE06, DD-PBE0, HISS, with the search for lower states, in our DFT code (150 atoms): 4,962 s on 16 vCPUs (Intel Xeon).", "single points in HSE06, with the search for lower states, in our DFT code (150 atoms): 33 s on one H100."]}